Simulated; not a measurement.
{"formula": "Ba2ZnBi2", "space_group": "Ibam", "property": "Seebeck coefficient against doping and temperature", "of": {"carriers": "electrons"}, "method": {"name": "Boltzmann equation at a constant relaxation time, on r²SCAN's bands with spin–orbit coupling and without rVV10", "program": "The DFT code and BoltzTraP2 26.3.1", "known_error": "In our tests on six undoped semimetals at 300 K, it had the wrong sign in four, and missed the measured coefficients by 9 to 177 μV/K. In later tests with the DFT code on ScAs and WSi₂, whose bands overlap by over 1 eV, it had the right signs, and missed their small coefficients by up to 7 μV/K. Our only test on a doped crystal whose bands overlap by over 0.1 eV in r²SCAN was Cu₃SbSe₄, which is really a semiconductor, and there it missed measured coefficients by up to 340 μV/K."}, "notes": ["BoltzTraP2 interpolated the bands from 409 k-points that symmetry leaves distinct, and misses further points near the edges by about 1 meV.", "Each mass is that of one parabolic band with as many electrons and the same conductivity or Seebeck coefficient. Those are of the electrons alone, and count the undoped crystal's own among them.", "The values without an axis are for grains of all orientations side by side.", "While one sign of carrier conducts, the coefficient depends on how the relaxation time changes with energy, and not on its length. The second set of values has scattering in proportion to the density of states, which in doped crystals missed measurements by more, nearly always falling short, and sometimes had the wrong sign. Among undoped semimetals it had the measured sign in CoSi, NbP, NbAs, TaAs and ScAs, but on r²SCAN's bands not in Fe₂VAl.", "Doping only moves the Fermi level in the static crystal's bands, which is crude at 10²¹ per cm³. Phonon drag and polarons are left out, and whether the crystal can be so doped or so heated isn't calculated.", "The remaining notes are on the crystal's structure and ground state.", "Without spin–orbit coupling, the gap in r²SCAN+rVV10 of a compound of Pb, Bi or Po can be far wider than the real one, as it is in PbTe and Bi₂Te₃.", "With spin–orbit coupling a gap in r²SCAN+rVV10 is usually too narrow, so it needn't be nearer the real one than the gap without."], "caution": "Some of these results are doubtful; see the notes after them.", "values": {"net_doping_per_cm3": [1e+18, 1e+19, 1e+20, 1e+21], "seebeck_coefficient_microvolt_per_K": {"300 K": [12, 8, -28, -40], "600 K": [19, 15, -27, -78], "900 K": [17, 14, -21, -103]}, "seebeck_coefficient_with_scattering_by_density_of_states_microvolt_per_K": {"300 K": [65, 63, 20, 9], "600 K": [58, 57, 40, -10], "900 K": [49, 49, 42, -20]}, "seebeck_coefficient_by_axis_microvolt_per_K": {"a": {"300 K": [40, 36, -3, -53], "600 K": [56, 53, 10, -100], "900 K": [51, 48, 13, -125]}, "b": {"300 K": [-29, -32, -52, -26], "600 K": [-35, -39, -65, -52], "900 K": [-42, -45, -66, -76]}, "c": {"300 K": [41, 38, -3, -49], "600 K": [52, 47, -2, -93], "900 K": [48, 45, 4, -118]}}, "conductivity_over_relaxation_time_1e18_per_ohm_m_s": {"300 K": [6.6, 6.5, 6.9, 32], "600 K": [9.2, 9.2, 9.3, 31], "900 K": [13, 13, 13, 31]}, "conductivity_over_relaxation_time_by_axis_1e18_per_ohm_m_s": {"a": {"300 K": [5.6, 5.4, 5.0, 23], "600 K": [8.2, 8.0, 7.3, 23], "900 K": [12, 12, 11, 25]}, "b": {"300 K": [8.2, 8.4, 10, 42], "600 K": [11, 11, 12, 39], "900 K": [14, 14, 15, 36]}, "c": {"300 K": [5.9, 5.8, 5.2, 32], "600 K": [8.8, 8.7, 8.1, 31], "900 K": [13, 13, 12, 31]}}, "undoped_seebeck_coefficient_microvolt_per_K": {"300 K": 12, "600 K": 20, "900 K": 18}, "undoped_seebeck_coefficient_with_scattering_by_density_of_states_microvolt_per_K": {"300 K": 65, "600 K": 58, "900 K": 49}, "undoped_seebeck_coefficient_by_axis_microvolt_per_K": {"a": {"300 K": 40, "600 K": 57, "900 K": 52}, "b": {"300 K": -28, "600 K": -35, "900 K": -42}, "c": {"300 K": 42, "600 K": 52, "900 K": 49}}, "undoped_conductivity_over_relaxation_time_1e18_per_ohm_m_s": {"300 K": 6.6, "600 K": 9.3, "900 K": 13}, "undoped_conductivity_over_relaxation_time_by_axis_1e18_per_ohm_m_s": {"a": {"300 K": 5.6, "600 K": 8.2, "900 K": 12}, "b": {"300 K": 8.2, "600 K": 11, "900 K": 14}, "c": {"300 K": 5.9, "600 K": 8.9, "900 K": 13}}, "undoped_carriers_of_each_sign_per_cm3": {"300 K": 5.9e+19, "600 K": 9e+19, "900 K": 1.4e+20}, "fermi_level_above_the_conduction_band_bottom_eV": {"300 K": [0.04, 0.05, 0.08, 0.32], "600 K": [0.03, 0.03, 0.07, 0.3], "900 K": [0.02, 0.02, 0.06, 0.28]}, "conductivity_mass_in_electron_masses": {"300 K": [0.85, 0.85, 0.86, 0.88], "600 K": [0.85, 0.85, 0.85, 0.91], "900 K": [0.87, 0.87, 0.88, 0.95]}, "seebeck_mass_in_electron_masses": {"300 K": [1.1, 1.1, 1.1, 1.3], "600 K": [1.1, 1.1, 1.1, 1.4], "900 K": [1.2, 1.2, 1.2, 1.4]}, "highest_power_factor_over_relaxation_time_1e10_W_per_m_K2_s": {"300 K": 5.1, "600 K": 19, "900 K": 33}, "doping_at_that_power_factor_per_cm3": {"300 K": 1e+21, "600 K": 1e+21, "900 K": 1e+21}, "seebeck_coefficient_at_that_power_factor_microvolt_per_K": {"300 K": -40, "600 K": -78, "900 K": -103}, "overlap_of_these_bands_eV": 0.16}, "structure": {"cell": {"a": 7.299, "b": 14.372, "c": 7.096}, "sites": [["Ba", "8j", 0.207, 0.3647, 0], ["Zn", "4a", 0, 0, 0.25], ["Bi", "8j", 0.2088, 0.1129, 0]], "relaxed_in": "r²SCAN+rVV10", "starting_structure": "a measured one from the Crystallography Open Database"}, "ground_state": {"method": "r²SCAN+rVV10", "program": "dft", "energy_above_hull_meV_per_atom": 0, "magnetic_order": "none"}, "notes_on_the_results": {"notes": ["The undoped crystal's own electrons and holes change the coefficient by 10 μV/K or more up to 10²⁰ per cm³ at 300 K, up to 10²⁰ at 600 K and up to 10²¹ at 900 K, and the second set's often at heavier doping and lower temperature too. Those values, of which some even have their sign reversed, hang on the overlap, and on giving electrons and holes the same relaxation time. r²SCAN can close a real gap. HSE06 gives these bands no gap.", "The bands have an overlap of 0.16 eV, against a gap of 0.39 eV without spin–orbit coupling. A narrow gap or an overlap can change much with the method, and these results with it.", "Within 0.3 eV of their bottom, the conduction bands have minima at the zone-boundary point k = (0, 1, 0) (one valley) and at the zone-boundary point k = (0, 1, 0) (one valley, 0.27 eV higher). Here k is in the reciprocal axes of the conventional cell. Valleys with a barrier of under 15 meV between them count as one.", "The undoped values hang on the overlap, and the coefficient above all on the assumption that electrons and holes have the same relaxation time.", "The highest power factor is sought among the dopings of 10¹⁷ to 10²¹ per cm³ that give the coefficient the carriers' own sign, and leave the Fermi level within 0.5 eV of the overlap. At 300, 600 and 900 K it is still rising at one of those limits. At 300 and 600 K its coefficient is under 100 μV/K in size, so the carriers' own conduction of heat would leave a poor thermoelectric."]}, "run_times": {"this_property": ["r²SCAN single point, 2 runs (10 atoms): 9 s (32 k-points) and 12 s (120 k-points) on 4 vCPUs (AMD EPYC).", "r²SCAN single point with band energies (10 atoms, 72 k-points, bands at 80 k-points): 10 s on 16 vCPUs (AMD EPYC).", "r²SCAN single point with band energies (10 atoms, 72 k-points, bands at 22 k-points): 17 s on 4 vCPUs (AMD EPYC).", "r²SCAN+SOC single point with band energies, 4 runs (10 atoms, 48 k-points): from 24 s (bands at 33 k-points) to 1.8 min (bands at 254 k-points) on 16 vCPUs (AMD EPYC), summing to 3.7 min.", "BoltzTraP2, band interpolation and Boltzmann transport (10 atoms, 9 bands, 409 irreducible k-points): 11 s on 4 vCPUs (AMD EPYC).", "BoltzTraP2, band interpolation and search for valleys (10 atoms, 9 bands, 409 irreducible k-points): 8 s on 4 vCPUs (AMD EPYC).", "Together these used 65 vCPU-minutes."]}}